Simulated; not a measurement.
{"material": "amorphous Zr₅₇Ti₂₂Y₂₁ oxide", "nominal_atomic_percent": {"O": 65.46, "Ti": 7.6, "Y": 7.25, "Zr": 19.69}, "how_its_cells_were_made": "The learned potential PET-MAD-S 1.6 cooled 6 melts of about 101 atoms (starting temperature 3700 to 4300 K) at 81 to 95 K/ps, with its pressure corrected to DFT's, to 45% of their starting temperature, and then to 300 K in a few ps. VASP, in r²SCAN+rVV10 without spin, then relaxed each glass's atoms and volume at 0 K. Springs kept the hot anions from pairing. So fast a quench leaves more disorder than a real glass has, and the composition may really crystallise or unmix.", "cell": "Number 1 of 6. One cell's values scatter about the glass's.", "atoms_in_the_cell": {"O": 68, "Ti": 8, "Y": 8, "Zr": 20}, "structure": {"method": "A learned potential's quench, last relaxed in r²SCAN+rVV10 by our DFT code.", "cubic_cell_side_angstrom": 11.075, "positions_angstrom": {"O": [[0.4, 1.76, 3.41], [0.14, 10.22, 2.22], [3.3, 8.29, 1.76], [0.04, 10.95, 9.13], [3.1, 7.15, 4.47], [4.88, 3.28, 3.95], [3.52, 4.75, 5.47], [9.26, 6.66, 7.18], [0.99, 6.08, 6.12], [6.41, 5.97, 8.7], [2.04, 6.09, 10.7], [10.87, 3.7, 6.05], [7.86, 1.28, 7.14], [5.55, 1.1, 10.02], [5.46, 2.04, 1.65], [3.33, 1.46, 4.85], [9.98, 8.28, 0.01], [2.39, 8.09, 7.6], [10.26, 1.92, 7.99], [8.29, 1.59, 9.7], [2.17, 9.74, 4.6], [5.68, 7.11, 3.77], [0.04, 7.1, 9.01], [0.5, 7.21, 1.74], [2.42, 2.75, 6.93], [10.91, 1.8, 0.86], [10.99, 4.39, 0.72], [9.06, 5.87, 10.21], [1.54, 9.05, 10.73], [1.3, 2.4, 9.6], [9.2, 0.24, 3.75], [7.07, 7.73, 10.27], [7.77, 7.13, 5.14], [9.38, 5.64, 3.65], [8.36, 2.25, 2.04], [6.51, 3.68, 9.98], [0.25, 4.61, 9.16], [8.36, 2.6, 4.97], [4.72, 9.54, 4.73], [8.79, 4.14, 7.53], [5.77, 3.77, 7.37], [10.55, 8.35, 4.73], [6.23, 1.13, 4.03], [5.11, 6.8, 6.69], [2.59, 3.62, 0.43], [5.16, 9.33, 7.36], [3.41, 5.37, 8.29], [6.06, 10.18, 0.83], [4.0, 3.12, 9.41], [0.69, 1.05, 5.95], [4.81, 5.66, 10.71], [3.17, 0.36, 11.03], [3.95, 10.64, 2.6], [6.7, 4.81, 4.66], [2.25, 10.65, 7.95], [4.31, 8.24, 10.36], [2.93, 2.01, 2.21], [8.31, 9.8, 9.61], [7.79, 7.13, 1.85], [6.81, 4.76, 2.2], [7.4, 8.15, 7.58], [1.24, 4.26, 3.52], [3.69, 5.69, 2.02], [9.5, 10.65, 6.23], [5.06, 1.28, 7.07], [8.86, 10.94, 1.05], [7.45, 9.61, 5.19], [10.11, 9.02, 7.89]], "Ti": [[3.52, 6.71, 0.52], [4.29, 1.31, 3.17], [0.34, 8.92, 1.03], [9.33, 2.76, 6.57], [7.69, 6.16, 3.41], [3.39, 8.91, 3.65], [9.77, 0.98, 2.11], [5.15, 4.67, 9.08]], "Y": [[0.33, 6.35, 3.86], [0.12, 10.57, 4.48], [7.87, 9.01, 0.78], [7.1, 5.64, 0.15], [3.74, 10.65, 6.4], [7.23, 5.54, 6.7], [7.12, 1.08, 0.48], [10.2, 2.84, 10.14]], "Zr": [[9.11, 8.55, 6.04], [1.14, 3.09, 1.84], [2.98, 6.53, 6.56], [1.31, 2.72, 4.99], [10.98, 6.21, 10.94], [1.04, 9.06, 8.77], [8.9, 7.78, 9.1], [5.61, 7.93, 8.72], [6.93, 3.1, 3.41], [2.25, 4.23, 9.62], [7.81, 0.49, 5.14], [9.25, 11.04, 8.37], [4.31, 2.93, 6.07], [1.2, 1.27, 7.98], [3.99, 2.09, 0.18], [10.74, 5.42, 7.43], [6.0, 8.26, 5.54], [4.54, 5.46, 3.78], [4.11, 9.84, 0.61], [6.43, 2.03, 8.54]]}}, "density": {"method": "The volume that VASP's r²SCAN+rVV10 gave after the learned potential's quench.", "known_error": "It was 4% from the measured density (root mean square) in 45 oxide glasses and dense films.", "g_per_cm3": 4.9}, "thermal_conductivity": {"method": "Calculated by the harmonic theory of Allen and Feldman, in r²SCAN+rVV10 without spin, by our plane-wave PAW DFT code. That relaxed the cell's atoms again at its volume, to 0.003 eV/Å, and found its force constants by perturbation theory, at 500 eV and Γ. They were interpolated to 4×4×4 wavevectors, with the long-ranged forces of the Born charges. A mode's diffusivity sums its couplings to the others by the heat flux, and we gave that sum's delta function a Gaussian's standard deviation of 1.1 meV, which is four spacings of the lower half of the modes. The modes have Bose–Einstein statistics, and the structure is frozen at every temperature. Anharmonicity, the long free paths of sound waves, any electrons' heat and a film's interfaces are left out.", "known_error": "It usually reads low, and it failed its check on films. For about 55 bulk oxide glasses at room temperature, it gave a median 0.8 of the measured value, and 0.65 to 1.1 for eight in ten. About a quarter of those were measured as diffusivities, which we multiplied by our own heat capacities. For 19 oxide and nitride films the median was 0.8 too, but that range was 0.5 to 1.6, and it predicted the changes between one laboratory's films no better than assuming none. In–Zn and In–Ga–Zn oxides read 0.45 to 0.75, and no oxide of Hf or Zr could be checked. Other temperatures are nearly unchecked, and the cold values can be much lower still, as Si₃N₄'s was at 100 K.", "at_300_k_w_per_m_k": 0.982, "along_x_y_and_z_at_300_k_w_per_m_k": [0.959, 1.01, 0.971], "by_temperature_w_per_m_k": {"100 K": 0.473, "150 K": 0.67, "200 K": 0.811, "250 K": 0.911, "300 K": 0.982, "400 K": 1.07, "500 K": 1.12, "600 K": 1.15}}, "dielectric_response": {"method": "Perturbation theory in r²SCAN+rVV10 by our DFT code, on a shifted 2×2×2 mesh, with the ions' part from the harmonic modes at Γ. One soft mode can dominate that part in a cell.", "known_error": "These weren't themselves checked against measurements. In 356 oxide cells both constants were a median 2% above those of a method in VASP, whose static constant erred by about 25% against measured oxides. That one was 1.6 to 1.8 times too high for five of nine films with much La or Zr, and only 0.4 to 0.6 of the four highest measured constants, those of Nb₂O₅, SrTa₂O₆, LaLuO₃ and a bismuth borate.", "electronic_dielectric_constant": 4.49, "static_dielectric_constant": 20.0, "mean_born_charges_e": {"O": -2.52, "Ti": 4.81, "Y": 4.01, "Zr": 5.04}}, "run_times": ["r²SCAN+rVV10 relaxation, perturbation theory with a field and Allen–Feldman sums in our DFT code (104 atoms): 739 s on 16 vCPUs (AMD EPYC)."]}